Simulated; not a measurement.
{"formula": "LaNiAl", "space_group": "P2_1/c", "property": "relaxed structure and formation energy", "method": {"name": "r²SCAN", "program": "dft", "known_error": "On alloys and other crystals with few anions or none in our tests, it missed measured formation enthalpies by 0.05 eV per atom and volumes by 1.5% on average. Its competing phases and elements may have used any of our builds. Put on one zero, their energies agreed within 0.13 meV per atom in nine of ten, but about one magnetic run in fifty ended in another state."}, "notes": ["A learned potential took the relaxation's first steps, and DFT finished it. No distortion of lower symmetry was looked for, except any that an order of spins or orbitals brings, so the crystal may be unstable against one.", "The hull is built from a list of measured and predicted phases of these elements, in the same method. Most of those were relaxed by a learned potential and then loosely by DFT, which in a few left the potential's cell as it was.", "In our tests the cohesive energies of 22 transition metals missed by 0.4 eV per atom on average, and a compound carries its elements' errors in proportion.", "The states at the Fermi level are averaged over about 0.1 eV.", "The formation energy is relative to double hcp La, ferromagnetic fcc Ni and fcc Al."], "structure": {"cell": {"a": 5.959, "b": 6.45, "c": 8.178, "beta": 125.8}, "sites": [["La", "4e", 0.201, 0.1359, 0.409], ["Ni", "4e", 0.3624, 0.6188, 0.3362], ["Al", "4e", 0.2854, 0.6278, 0.5938]], "relaxed_in": "r²SCAN", "before_relaxation": {"source": "a guess, made by putting other elements into another crystal's structure, and relaxing or resizing it with learned potentials", "space_group": "P2_1/c", "cell": {"a": 6.098, "b": 6.463, "c": 7.904, "beta": 124.52}, "sites": [["La", "4e", 0.2154, 0.1473, 0.42], ["Ni", "4e", 0.365, 0.6031, 0.3272], ["Al", "4e", 0.276, 0.6331, 0.5857]]}}, "values": {"formation_energy_eV_per_atom": -0.528, "energy_above_hull_meV_per_atom": 0, "cohesive_energy_eV_per_atom": 4.59, "band_gap_eV": 0.0, "states_at_fermi_level_per_eV_per_atom": 0.38, "unenhanced_sommerfeld_coefficient_mJ_per_K2_per_mol_of_atoms": 0.9, "density_g_per_cm3": 5.85, "volume_Å3_per_atom": 21.25, "magnetic_order": "none", "dimensions_of_bonding": 3, "is_polar": false, "nearest_neighbours_Å": {"Ni–Al": 2.4, "La–Ni": 2.7}, "neighbours": {"La": "5 Ni (2 at 2.70 to 2.73 and 3 at 3.41 to 3.62 Å, the nearest two 144° apart), 7 Al at 3.26 to 3.52 Å and 4 La (1 at 3.43, 1 at 3.90 and 2 at 3.95 Å)", "Ni": "3 Al (2 at 2.40 and 1 at 2.42 Å), 1 Ni at 2.66 Å and 4 La (2 at 2.70 to 2.73 and 2 at 3.41 to 3.45 Å)", "Al": "3 Ni (2 at 2.40 and 1 at 2.42 Å), 1 Al at 3.25 Å and 7 La at 3.26 to 3.52 Å"}, "lowest_mixture_of_other_formulas": [{"formula": "LaNi2Al3", "space_group": "Cmcm", "share_of_atoms": 0.636, "formation_energy_eV_per_atom": -0.654, "structure_is_from": "the Materials Project"}, {"formula": "La7Ni3", "space_group": "P6_3mc", "share_of_atoms": 0.303, "formation_energy_eV_per_atom": -0.2, "structure_is_from": "the Materials Project"}, {"formula": "LaNi2Al", "space_group": "R-3m", "share_of_atoms": 0.061, "formation_energy_eV_per_atom": -0.5, "structure_is_from": "Alexandria"}], "energy_above_that_mixture_meV_per_atom": -21}, "measured": ["Measured on LaNiAl (phase not stated): Sommerfeld coefficient 0.633 mJ/(K²·mol of atoms) (heat capacity).", "Measured on LaNiAl (phase not stated): band gap 0 eV (a metal, no gap)."], "notes_on_the_results": {"notes": ["Another structure of this formula, one from OQMD in space group C2/m, lies 4 meV per atom below the crystal, which counts as a tie, and its volume is about 2% smaller.", "No lower state came from starting with parallel or opposed spins."]}, "run_times": {"relaxation_and_ground_state": ["The learned potential PET-OMat, first guess at the structure, which DFT may not use (12 atoms): 13 s on 4 vCPUs (AMD EPYC).", "r²SCAN single point, 3 runs (12 atoms): from 28 s (126 k-points, light settings) to 38 s (36 k-points, spin-polarised) on 4 vCPUs (Intel Xeon), summing to 95 s.", "r²SCAN single point, 9 runs: from 8 s (12 atoms, 126 k-points, spin-polarised, light settings) to 31 s (24 atoms, 72 k-points, spin-polarised, light settings) on 16 vCPUs, summing to 2.0 min.", "r²SCAN relaxation (12 atoms, 144 k-points, 7 steps): 18 s on 16 vCPUs (AMD EPYC).", "r²SCAN single point with band energies (12 atoms, 168 k-points, bands at 264 k-points): 15 s on 16 vCPUs (AMD EPYC).", "Together these used 48 vCPU-minutes."]}}